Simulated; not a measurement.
{"formula": "CoPtGe", "space_group": "P2_1/m", "property": "electric field gradients and quadrupole couplings", "method": {"name": "r²SCAN", "program": "dft", "known_error": "These runs use the DFT code's usual PAW data, as the ground state did."}, "notes": ["The gradients are for atoms at rest. Vzz is the tensor's principal value of largest size. A coupling is the size of eQVzz/h, for the isotope's tabulated quadrupole moment Q (Stone, IAEA, INDC(NDS)-0833, 2021).", "Spin–orbit coupling is left out, which can move the gradients at and beside Pt. In our tests it moved some heavy elements' by next to nothing, and Bi's in Bi₂Se₃ by over half.", "We haven't compared a gradient at Pt with measurement, so the known error doesn't cover it.", "The gradients are those of the magnetic state, whose order, uneven filling of the orbitals or slight distortion can give a site a gradient or an asymmetry that the structure's symmetry forbids. Where it makes a site's atoms differ, the largest is given. An NQR line leaves out the hyperfine field of that order, which would split it.", "The remaining notes are on the crystal's structure and ground state.", "r²SCAN puts the magnetic metals Cr, Fe and Co too low in energy beside many of their compounds, so one that has been made can seem unstable, most of all where that element is among its competing phases.", "r²SCAN can give a metal moments that are too large, or that the real one lacks, and can choose the wrong order."], "caution": "Some of these results are doubtful; see the notes after them.", "structure": {"cell": {"a": 3.854, "b": 3.648, "c": 5.986, "beta": 99.98}, "sites": [["Co", "2e", 0.2282, 0.25, 0.4995], ["Pt", "2e", 0.8129, 0.25, 0.8403], ["Ge", "2e", 0.6615, 0.25, 0.2273]], "relaxed_in": "r²SCAN", "starting_structure": "a calculated one from the Alexandria database"}, "values": {"sites": {"Co": {"Vzz_1e21_V_per_m2": 3.76, "asymmetry": 0.25, "isotope": "59Co", "quadrupole_coupling_size_MHz": 38.2, "highest_NQR_line_MHz": 8.13}, "Pt": {"Vzz_1e21_V_per_m2": -16.6, "asymmetry": 0.04, "Vzz_axis": "at 29° to its shortest bond (to Ge)"}, "Ge": {"Vzz_1e21_V_per_m2": -3.13, "asymmetry": 0.41, "isotope": "73Ge", "quadrupole_coupling_size_MHz": 14.8, "highest_NQR_line_MHz": 2.44}}}, "ground_state": {"method": "r²SCAN", "program": "dft", "energy_above_hull_meV_per_atom": 117, "magnetic_order": "ferromagnetic", "kind_of_order_is_decided_in_this_method": false}, "notes_on_the_results": {"notes": ["By Löwdin's projections in the DFT code, Pt's d orbitals hold 9.00 electrons, and dxy + dx²−y² − (dxz + dyz)/2 − dz² is +0.01, with z along the axis of Vzz. These counts move charge from anions to cations, so they compare only between sites with like neighbours, and to about 0.03 electron. A positive imbalance makes Vzz more positive, but uneven p orbitals, which aren't counted, often outweigh it.", "The gradient at Pt is what is left of large parts that cancel.", "At Co and Ge, a coarser mesh of k-points may change the gradient by up to a quarter, or by 0.04 × 10²¹ V/m² where it is small.", "The remaining notes are on the crystal's structure and ground state.", "The magnetic order is undecided, since the lowest states are too close to rank with confidence."]}, "run_times": {"this_property": ["r²SCAN single point with electric field gradients (6 atoms, 4,598 k-points, spin-polarised): 83 s on 16 vCPUs (Intel Xeon).", "r²SCAN single point with electric field gradients on a coarser k-mesh as a check (6 atoms, 2,288 k-points, spin-polarised): 65 s on 16 vCPUs (Intel Xeon).", "r²SCAN single point (6 atoms, 1,440 k-points, spin-polarised): 68 s on 16 vCPUs (AMD EPYC).", "Together these used 58 vCPU-minutes."]}}